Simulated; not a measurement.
{"formula": "NaZnMoO4(OH)", "space_group": "Pnma", "property": "orbital make-up of the electronic states", "method": {"name": "r²SCAN, with Löwdin's projections of the states", "program": "our DFT code", "known_error": "In our tests on 61 crystals, our DFT code and VASP agreed within 0.05 eV on a centre and 1 point on a share nine times in ten, but another choice of orbitals often changes a share by 10 to 60% of itself, and typically moves a centre by 0.1 eV, or by 0.3 for an early metal's d and 0.7 for a metal's p."}, "notes": ["Our DFT code projects the states on free atoms' orbitals, made orthogonal by Löwdin's method, and our own script averages over energy, so counts and shares are approximate.", "A shell's centre is the mean energy of the middle 80% of its filled states, over all its element's atoms, and its marks are the means around their 10% and 90% points. Its count includes its share of the bonds, so a formally empty shell has one too.", "What a shell has below the lowest energy that is counted, as in the 2s bands of N, O and F, is left out, so its count can be short.", "In our tests against measurement (in arXiv:1505.05245 and arXiv:2007.11150), r²SCAN put the d states of Zn and Cd 1.6 to 3.2 eV too high.", "Energies are from the valence-band top, and states are counted down to −12 eV, or −17 for Zn 3d. A shell may have gaps between its marks, so its centre is a mean and needn't be a level. Weight in a distant band can pull a mark far out, and the centre too.", "The shares of the highest filled and the lowest empty state are means over any states that are degenerate with them. Those within 0.3 eV can differ, since a flatter band nearby can outweigh that state.", "The rest of the states lies in shells that aren't named, such as most elements' outer s, or in no orbital, as between the atoms. Most metals' empty p shells aren't projected on, so their neighbours' counts and shares take in part of that weight.", "The remaining notes are on the crystal's structure and ground state.", "In a wide-gap oxide of Ti, V, Nb, Ta, Mo or W, the gap in r²SCAN is typically 0 to 15% below the measured edge of absorption, by our tests."], "structure": {"cell": {"a": 7.83, "b": 6.124, "c": 9.218}, "sites": [["Na", "4c", 0.1374, 0.25, 0.3123], ["Zn", "4a", 0, 0, 0], ["Mo", "4c", 0.124, 0.25, 0.6709], ["O", "4c", 0.1324, 0.25, 0.0653], ["O", "4c", 0.3151, 0.25, 0.5629], ["O", "4c", 0.4536, 0.25, 0.9517], ["O", "8d", 0.1141, 0.0133, 0.7806], ["H", "4c", 0.2465, 0.25, 0.0229]], "relaxed_in": "r²SCAN", "starting_structure": "a measured one from the Crystallography Open Database"}, "values": {"filled_shells": {"Zn 3d": {"electrons_per_atom": 9.9, "centre_eV": -4.18, "lower_mark_eV": -5.3, "upper_mark_eV": -2.0}, "Mo 4d": {"electrons_per_atom": 3.4, "centre_eV": -4.38, "lower_mark_eV": -5.4, "upper_mark_eV": -3.1}, "O 2p": {"electrons_per_atom": 4.9, "centre_eV": -2.79, "lower_mark_eV": -5.4, "upper_mark_eV": -1.1}, "H 1s": {"electrons_per_atom": 0.3, "centre_eV": -6.04, "lower_mark_eV": -6.8, "upper_mark_eV": -3.3}}, "shares_within_0.3_eV_of_the_valence_band_top_percent": {"O 2p": 72, "Zn 3d": 23, "Mo 4d": 1, "the rest": 4}, "shares_within_0.3_eV_of_the_conduction_band_bottom_percent": {"Mo 4d": 54, "O 2p": 33, "the rest": 12}, "shares_of_the_highest_filled_state_percent": {"O 2p": 72, "Zn 3d": 22, "Mo 4d": 2, "the rest": 4}, "shares_of_the_lowest_empty_state_percent": {"Mo 4d": 54, "O 2p": 28, "the rest": 17}}, "ground_state": {"method": "r²SCAN", "program": "our DFT code", "energy_above_hull_meV_per_atom": 0, "magnetic_order": "none"}, "run_times": {"this_property": ["Our DFT code, r²SCAN single point with density of states (36 atoms, 48 k-points, 378-point k-mesh for the density of states): 52 s on 16 vCPUs (AMD EPYC)."]}}